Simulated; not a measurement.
{"formula": "NaLi3Nb4O12", "space_group": "Im-3", "property": "band gap", "method": {"name": "HSE06, without phonons or spin–orbit coupling, but for the values that name the coupling", "program": "dft", "known_error": "In our tests on 25 oxides of early transition metals to which it gave 2 to 4 eV, HSE06 missed the measured gap, mostly an edge of absorption, by 0.4 eV on average, and was usually too wide."}, "notes": ["HSE06's band edges were sought on its k-mesh, at points where the ground state's bands lie at or near their edges, and where its own levels pointed to a narrower gap. So a place that symmetry doesn't fix is usually taken from those bands, and is only rough.", "Coordinates of k are in the reciprocal axes of the conventional cell."], "values": {"band_gap_eV": 3.81, "gap_type": "indirect", "valence_top_at": "near k = (0.4, 0.04, 0.37)", "conduction_bottom_at": "H", "least_direct_gap_eV": 3.87, "least_direct_gap_at": "H", "band_gap_with_spin_orbit_eV": 3.81}, "structure": {"cell": {"a": 7.559}, "sites": [["Na", "2a", 0, 0, 0], ["Li", "6b", 0, 0.5, 0.5], ["Nb", "8c", 0.25, 0.25, 0.25], ["O", "24g", 0, 0.1882, 0.3]], "relaxed_in": "r²SCAN", "starting_structure": "a calculated one from the Alexandria database"}, "ground_state": {"method": "r²SCAN", "program": "dft", "energy_above_hull_meV_per_atom": 26, "band_gap_eV": 2.87, "magnetic_order": "none"}, "notes_on_the_results": {"notes": ["Spin–orbit coupling doesn't change the gap in r²SCAN on this structure, and so is taken not to change HSE06's."]}, "run_times": {"this_property": ["HSE06 single point with band energies (20 atoms, 4×4×4 k-mesh, bands at 3 k-points): 35 s on 16 vCPUs (Intel Xeon).", "r²SCAN+SOC single point with band energies (20 atoms, 4×4×4 k-mesh, with a search for the band edges over many further k-points): 14 s on 16 vCPUs (Intel Xeon).", "Together these used 13 vCPU-minutes.", "Of these, the runs added for a study of the band edges with spin–orbit coupling (methods run: r²SCAN+SOC) used 3.7 vCPU-minutes.", "A calculation may also rest on runs that weren't added for it."]}}